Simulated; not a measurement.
{"formula": "K", "space_group": "Im-3m", "property": "relaxed structure and ground state", "method": {"name": "r²SCAN", "program": "dft", "in_general": "The crystal is relaxed with density functional theory in a plane-wave PAW code, using r²SCAN, a meta-GGA functional, with spin. DFT starts from a learned potential's guess (PET-MAD or PET-OMat) where that lies near the starting structure, and from the starting structure too where the guess goes far. A few collinear magnetic orders are tried wherever a moment survives, and the relaxation keeps the starting symmetry unless such an order lowers it. All this is at 0 K, for perfectly ordered crystals, without zero-point energy, spin–orbit coupling, a Hubbard U or long-range dispersion forces."}, "values": {"volume_Å3_per_atom": 76.39, "density_g_per_cm3": 0.85, "formation_energy_eV_per_atom": 0.0, "cohesive_energy_eV_per_atom": 0.85, "band_gap_eV": 0.0, "magnetic_order": "none"}, "structure": {"cell": {"a": 5.346}, "sites": [["K", "2a", 0, 0, 0]], "relaxed_in": "r²SCAN", "starting_structure": "a measured one from the Crystallography Open Database", "before_relaxation": {"space_group": "Im-3m", "cell": {"a": 5.247}, "sites": [["K", "2a", 0, 0, 0]]}}, "measured": ["Measured at 78 K: a = 5.247 Å (Barrett, Acta Crystallographica, 1956; COD 9011007). The relaxed volume is 5.8% larger."], "notes_on_the_results": {"notes": ["Relaxed K: space group Im-3m, 1 atom in the primitive cell, 76.39 Å³ per atom, 0.85 g/cm³", "Neighbours: K has 8 K at 4.63 Å [cube].", "Formation energy: 0.000 eV per atom, from bcc K (space group Im-3m).", "Magnetism: no moments survive from a start with parallel spins. The first, coarse run had moments, which died in the relaxation.", "Band gap (r²SCAN): none, so it is a metal. The density of states at the Fermi level, averaged over about 0.1 eV, is 0.72 per eV per atom."]}, "run_times": {"this_calculation": ["r²SCAN single point (1 atom, 5×5×5 k-mesh, spin-polarised): 3 s on 4 vCPUs (AMD EPYC).", "r²SCAN relaxation, 3 runs (1 atom): from 4 s (14×14×14 k-mesh, 2 steps) to 5 s (11×11×11 k-mesh, spin-polarised, 5 steps) on 4 vCPUs (AMD EPYC), summing to 14 s.", "r²SCAN single point with band energies (1 atom, 9×9×9 k-mesh, bands at 107 k-points): 4 s on 4 vCPUs (AMD EPYC).", "Together these used 84 vCPU-seconds."]}}